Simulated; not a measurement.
{"formula": "Sr28In11", "space_group": "Imm2", "property": "Bader charges", "method": {"name": "r²SCAN, with Bader's analysis of the density", "program": "our DFT code", "known_error": "In our tests on over 100 crystals, our DFT code's and VASP's mean charges of an element differed by 0.01 e in the median, and by about 0.3 e at most, in perchlorates, where our DFT code's match a calculation with all the electrons."}, "notes": ["Sites are numbered by element in the order of the structure's list, and are given only where an element's atoms differ by 0.05 e or more.", "A Bader charge is not an oxidation state: in a salt it's usually smaller, and in an alloy it also counts how the atoms share the space.", "Our own script averages the atoms' charges, and gives any maximum of the density on a bond between two like atoms of a non-metal or metalloid to those atoms."], "caution": "Some of these results are doubtful; see the notes after them.", "structure": {"cell": {"a": 5.821, "b": 67.354, "c": 8.227}, "sites": [["Sr", "2a", 0, 0, 0], ["Sr", "2b", 0, 0.5, 0.1852], ["Sr", "4d", 0, 0.0437, 0.6195], ["Sr", "4d", 0, 0.0596, 0.0727], ["Sr", "4d", 0, 0.1175, 0.7717], ["Sr", "4d", 0, 0.1369, 0.2123], ["Sr", "4d", 0, 0.1761, 0.8349], ["Sr", "4d", 0, 0.2243, 0.2207], ["Sr", "4d", 0, 0.2377, 0.7536], ["Sr", "4d", 0, 0.2942, 0.0751], ["Sr", "4d", 0, 0.3178, 0.6507], ["Sr", "4d", 0, 0.3532, 0.0331], ["Sr", "4d", 0, 0.4038, 0.6582], ["Sr", "4d", 0, 0.4169, 0.1335], ["Sr", "4d", 0, 0.4702, 0.7857], ["In", "2a", 0, 0, 0.4089], ["In", "4d", 0, 0.091, 0.4069], ["In", "4d", 0, 0.1799, 0.4267], ["In", "4d", 0, 0.2733, 0.4581], ["In", "4d", 0, 0.3605, 0.4385], ["In", "4d", 0, 0.457, 0.3886]], "relaxed_in": "r²SCAN", "starting_structure": "a measured one from the Crystallography Open Database"}, "values": {"mean_charges_e": null}, "ground_state": {"method": "r²SCAN", "program": "our DFT code", "energy_above_hull_meV_per_atom": 0, "magnetic_order": "ferromagnetic", "kind_of_order_is_decided_in_this_method": false}, "notes_on_the_results": {"notes": ["A run for this analysis departs from the ground state's: a moment differs by 0.36 μB. So one of the two isn't converged, or they are in different states. For that reason its figures, which follow, don't count as the crystal's values.", "Bader charges, in e, as each element's mean: Sr +1.15 and In −2.94.", "Where an element's atoms differ, their charges by site are: Sr1 +1.17, Sr2 +1.17, Sr3 +1.20, Sr4 +1.11, Sr5 +1.09, Sr6 +1.19, Sr7 +1.15, Sr8 +1.20, Sr9 +1.14, Sr10 +1.11, Sr11 +1.18, Sr12 +1.14, Sr13 +1.18, Sr14 +1.16, Sr15 +1.13, In1 −2.90, In2 −2.98, In3 −2.91, In4 −2.96, In5 −2.92 and In6 −2.94.", "The atoms' regions have mean volumes, in Å³, of: Sr 27.4 and In 76.8.", "The remaining notes are on the crystal's structure and ground state.", "The magnetic order is undecided, since a rougher run with opposed spins, which are slight within the atomic spheres, ended near or below parallel spins and wasn't followed up. DFT often gives a metal weak moments that the real one lacks, so this one's may not be real."]}, "run_times": {"this_property": ["Our DFT code, r²SCAN single point with Bader charges (39 atoms, 81 k-points, spin-polarised): 91 min on 16 vCPUs (AMD EPYC).", "Our DFT code, r²SCAN single point with Bader charges (39 atoms, 81 k-points, spin-polarised): 2.0 h on 32 vCPUs (Intel Xeon).", "Together these used 89 vCPU-hours."]}}